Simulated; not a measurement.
{"formula": "Mg2Cu2Si", "space_group": "C2/c", "property": "Bader charges", "method": {"name": "r²SCAN, with Bader's analysis of the density", "program": "our DFT code", "known_error": "In our tests on over 100 crystals, our DFT code's and VASP's mean charges of an element differed by 0.01 e in the median, and by about 0.3 e at most, in perchlorates, where our DFT code's match a calculation with all the electrons."}, "notes": ["A Bader charge is not an oxidation state: in a salt it's usually smaller, and in an alloy it also counts how the atoms share the space.", "Our own script averages the atoms' charges, and gives any maximum of the density on a bond between two like atoms of a non-metal or metalloid to those atoms.", "Electrons between the atoms, as in an electride, count as an atom's unless the density has a maximum there."], "structure": {"cell": {"a": 8.83, "b": 5.265, "c": 6.855, "beta": 105.95}, "sites": [["Mg", "8f", 0.1568, 0.1164, 0.1483], ["Cu", "8f", 0.1224, 0.3676, 0.486], ["Si", "4e", 0, 0.6869, 0.25]], "relaxed_in": "r²SCAN", "starting_structure": "a calculated one from the Alexandria database"}, "values": {"mean_charges_e": {"Mg": 1.59, "Cu": -1.04, "Si": -1.09}, "mean_basin_volumes_Å3": {"Mg": 6.1, "Cu": 20.2, "Si": 24.0}}, "ground_state": {"method": "r²SCAN", "program": "our DFT code", "energy_above_hull_meV_per_atom": 90, "magnetic_order": "none"}, "run_times": {"this_property": ["Our DFT code, r²SCAN single point with Bader charges (10 atoms, 576 k-points): 14 s on 16 vCPUs (AMD EPYC)."]}}